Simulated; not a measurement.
{"formula": "AgAlBr4", "space_group": "P-42c", "property": "relaxed structure and formation energy", "method": {"name": "r²SCAN+rVV10", "program": "dft", "known_error": "On compounds with a large volume per atom in our tests, it missed measured formation enthalpies by 0.06 eV per atom and volumes by 1.7% on average. Its competing phases and elements may have used any of our builds. Put on one zero, their energies agreed within 0.13 meV per atom in nine of ten, but about one magnetic run in fifty ended in another state."}, "notes": ["A learned potential took the relaxation's first steps, and DFT finished it. No distortion of lower symmetry was looked for, except any that an order of spins or orbitals brings, so the crystal may be unstable against one.", "The hull is built from a list of measured and predicted phases of these elements, in the same method. Most of those were relaxed by a learned potential and then loosely by DFT, which in a few left the potential's cell as it was.", "In our tests the cohesive energies of 22 transition metals missed by 0.4 eV per atom on average, and a compound carries its elements' errors in proportion.", "The formation energy is relative to fcc Ag, fcc Al and solid Br₂.", "Our list of phases has no other structure of this formula, so none was compared.", "r²SCAN+rVV10 puts Cu's and Ag's filled d levels too high, so such a compound's gap is typically 1 to 2 eV too narrow, and can close."], "structure": {"cell": {"a": 5.866, "c": 11.084}, "sites": [["Ag", "2e", 0, 0, 0], ["Al", "2b", 0.5, 0, 0.25], ["Br", "8n", 0.2482, 0.2842, 0.6342]], "relaxed_in": "r²SCAN+rVV10", "before_relaxation": {"source": "a calculated one, made by putting other elements into a structure from the Materials Project or the Crystallography Open Database and relaxing it with the learned potential PET-OMat", "space_group": "P-42c", "cell": {"a": 6.183, "c": 11.353}, "sites": [["Ag", "2e", 0, 0, 0], ["Al", "2b", 0.5, 0, 0.25], ["Br", "8n", 0.2284, 0.2886, 0.6333]]}}, "values": {"formation_energy_eV_per_atom": -0.98, "energy_above_hull_meV_per_atom": 0, "cohesive_energy_eV_per_atom": 3.12, "band_gap_eV": 3.51, "gap_is_direct": false, "least_direct_gap_eV": 3.7, "density_g_per_cm3": 3.96, "volume_Å3_per_atom": 31.79, "magnetic_order": "none", "dimensions_of_bonding": 3, "is_polar": false, "nearest_neighbours_Å": {"Al–Br": 2.32, "Ag–Br": 2.67}, "neighbours": {"Ag": "4 Br at 2.67 Å [AgBr₄ tetrahedron]", "Al": "4 Br at 2.32 Å [AlBr₄ tetrahedron, angles 102 to 114°]", "Br": "1 Al at 2.32 Å and 1 Ag at 2.67 Å (Al–Br–Ag 108°)"}, "lowest_mixture_of_other_formulas": [{"formula": "AlBr3", "space_group": "C2/m", "share_of_atoms": 0.667, "formation_energy_eV_per_atom": -1.246, "structure_is_by_analogy": true}, {"formula": "AgBr", "space_group": "Fm-3m", "share_of_atoms": 0.333, "formation_energy_eV_per_atom": -0.436, "structure_is_from": "the Materials Project"}], "energy_above_that_mixture_meV_per_atom": -5}, "notes_on_the_results": {"notes": ["Through its 4 Br, Ag shares corners with 4 Al. Through its 4 Br, Al shares corners with 4 Ag.", "The AlBr₃ in the mixture lies 26 meV per atom below a measured form, which is in space group P2_1/c (COD 1557154).", "The relaxed crystal is itself among the listed phases, one built by analogy with a form of CuAlBr₄.", "No moments survive from a start with parallel spins.", "The band gap is indirect, from M to Γ. The least direct gap lies at Γ."]}, "run_times": {"relaxation_and_ground_state": ["r²SCAN+rVV10 single point (12 atoms, 36 k-points, spin-polarised): 8 s on 16 vCPUs (AMD EPYC).", "r²SCAN+rVV10 single point (12 atoms, 100 k-points): 13 s on 4 vCPUs (AMD EPYC).", "r²SCAN+rVV10 relaxation (12 atoms, 36 k-points, 6 steps): 13 s on 4 vCPUs (Intel Xeon 6975P-C).", "r²SCAN+rVV10 single point with band energies, 2 runs (12 atoms, 32 k-points): 14 s (bands at 42 k-points) and 23 s (bands at 6 k-points) on 4 vCPUs.", "Together these used 6.3 vCPU-minutes."]}}